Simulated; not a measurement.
{"material": "amorphous SiO₂/largely crystalline HfO₂ with an oxide layer of 75% Sm and 25% Ga", "family": "dipole layers between amorphous silica and largely crystalline hafnia", "design": {"dopant": "Sm", "codopant": "Ga", "share": 25}, "added_cations_1e14_per_cm2": {"Ga": 1.81, "Sm": 5.44}, "method": "Learned potentials made this structure. NEP89 quenched the two films, and PET-MAD relaxed them, and then, with every mass set to 25 u, melted the middle of the stack at 5000 K, held it at 3200 K for 4.5 ps, cooled it to 1400 K in 9 ps and then to 100 K, and relaxed it. r²SCAN in our DFT code at 500 eV (PAW, Γ point, dipole correction) then relaxed it for up to 12 steps, towards 0.12 eV/Å. Atoms tagged 0 stayed where the potentials put them, and those tagged 2 moved as one body. The undoped stacks' and crystalline oxides' values were calculated beforehand in our DFT code, with the same PAW files. A threshold shift is the vacuum step of a blank, which is the same stack with a layer of HfO₂, less this stack's. The learned potential is poor for open 4f shells, so it melted Y in place of Sm, and only the DFT relaxation tells the two apart. There Sm is trivalent, with its 4f electrons held in the core, so their levels are left out of the gap.", "check_against_measurements": "This method missed its check: for six elements, differences between mean shifts were 0.32 V off, where 0.25 was allowed and predicting no change gives 0.44. That supports a large change's direction, and not its size. The other quantities are unchecked. No measured shift was compared for Ga. No measured shift was compared for Sm.", "limits": "There is no silicon channel, gate metal or fixed charge, and the layer was put at the interface by hand. The potentials have no explicit long-range electrostatics. PET-MAD's energies favour large dipoles more than r²SCAN's do, so it probably exaggerates differences between layers. The slab's free faces can set its gap. The melt's height is fixed by an assumed volume for each oxide, which the added thickness mostly repeats.", "note": "This is one small glass. Its step scatters from glass to glass by 0.6 to 1.2 V, depending on the layer, so only the mean of many is a prediction. A state's shares are as our DFT code divides it among the atoms, and another division would give other shares.", "caution": "Some of these results are doubtful; see the notes after them.", "zero_of_the_shifts": "The blank only adds HfO₂ to HfO₂, which should shift nothing, yet its vacuum step lies 0.26 ± 0.05 V from that of the stack with no layer, for an unknown cause. So the zero of these shifts is unsure by about that much, and those from the blank were mostly more negative than the measured ones.", "threshold_shift_of_all_cells_V": {"mean": -0.354, "standard_error": 0.072, "cells": 126, "mean_from_the_stack_with_no_layer": -0.102}, "r2SCAN": {"vacuum_step_hafnia_less_silica_eV": -0.631, "slab_gap_eV": 4.079, "highest_filled_state_shares": {"O": 0.96, "Si": 0.0, "Hf": 0.03, "Sm": 0.01, "Ga": 0.0}, "lowest_empty_state_shares": {"O": 0.63, "Si": 0.05, "Hf": 0.08, "Sm": 0.19, "Ga": 0.05}, "threshold_shift_V": -0.136, "largest_force_left_eV_per_angstrom": 0.13, "dopants": {"Ga": {"effective_coordination_number": 4.31, "oxygen_bond_angstrom": 1.885, "share_of_its_oxygens_on_Si": 0.22, "share_of_its_oxygens_on_Hf": 0.67}, "Sm": {"effective_coordination_number": 5.03, "oxygen_bond_angstrom": 2.283, "share_of_its_oxygens_on_Si": 0.38, "share_of_its_oxygens_on_Hf": 0.58}}, "Si_O_Si_bridges": 44, "oxygens_on_one_Si": 8, "O_O_bonds": 0}, "structure_from_the_learned_potentials": {"cell_angstrom": [10.5, 10.5, 29.0], "elements": "O Si Si O O Si Si O O Si O O O O O O Si Si O O O O O Si O O O O O Si O O Si Si Si O O O O O Si O Si O O Si O Si O O O O O O Si Si Si O Si O Si O O O O O Si Si Si O O O O O Hf O O O O O Hf O Hf O Hf O O O O Hf O O O O O Hf O Hf Hf O Hf O O Hf Hf O O O O Hf O O Hf O O Hf Hf O Hf Hf O Hf Hf O O O Hf O O O O Hf O Hf O O Hf Hf O O O O O O O Sm O O O O O Sm O O O O Ga O Sm Sm Sm Ga Sm O", "tags": "10001001011011011111001100001111101001110010110010011001110010110010011122221221212122121122222112222121121211221221121211111121211221122211111111111111111111111111", "positions_angstrom": [[0.394, 3.966, 10.484], [0.858, 0.258, 6.477], [0.683, 7.931, 6.129], [0.767, 7.976, 7.759], [7.472, 3.974, 15.452], [5.648, 7.048, 6.383], [1.409, 3.101, 6.542], [5.619, 6.299, 12.431], [6.904, 7.275, 5.331], [2.409, 1.498, 12.182], [10.193, 9.764, 12.351], [8.52, 2.298, 8.004], [3.806, 2.212, 12.587], [4.335, 8.345, 11.244], [2.857, 6.079, 7.848], [2.821, 10.404, 12.139], [4.525, 6.543, 13.687], [5.389, 1.799, 12.746], [9.278, 7.668, 11.04], [2.117, 8.977, 9.92], [10.346, 3.455, 6.284], [1.143, 9.414, 5.595], [1.296, 1.785, 13.322], [9.394, 9.308, 11.08], [4.306, 6.373, 5.727], [8.108, 4.556, 6.783], [7.948, 8.412, 7.416], [8.141, 2.042, 5.531], [7.956, 10.05, 11.113], [7.673, 2.612, 9.333], [8.517, 5.234, 11.415], [2.026, 6.304, 10.58], [5.294, 7.053, 10.985], [8.178, 8.204, 5.795], [6.585, 0.112, 10.515], [1.36, 10.481, 8.0], [1.685, 6.778, 5.601], [1.927, 1.895, 10.67], [6.149, 9.526, 9.371], [1.943, 8.066, 12.414], [8.206, 0.493, 6.085], [6.148, 6.028, 7.532], [9.513, 3.866, 11.356], [6.993, 0.261, 7.18], [0.621, 5.842, 13.01], [2.807, 8.969, 11.379], [1.627, 2.932, 8.129], [8.802, 3.104, 6.608], [10.056, 9.593, 9.624], [5.395, 8.51, 7.113], [6.852, 3.969, 9.034], [8.676, 2.735, 10.578], [4.56, 6.161, 9.878], [9.749, 0.4, 6.599], [2.838, 5.842, 6.254], [1.675, 3.196, 9.74], [8.296, 6.566, 10.454], [6.818, 7.218, 10.504], [6.639, 9.308, 7.848], [1.596, 1.596, 5.909], [1.865, 6.441, 12.225], [2.412, 4.269, 5.969], [5.616, 0.482, 11.757], [6.631, 1.475, 9.671], [9.667, 7.594, 5.605], [8.064, 9.692, 5.09], [3.07, 5.712, 9.454], [0.899, 9.18, 8.85], [7.376, 5.182, 8.1], [8.487, 6.031, 8.94], [9.42, 3.53, 12.939], [2.986, 4.136, 9.775], [4.599, 6.446, 22.099], [4.269, 8.195, 23.91], [3.121, 9.946, 23.484], [7.078, 4.696, 23.863], [9.411, 3.528, 18.915], [9.522, 8.198, 23.907], [7.121, 9.949, 21.904], [7.979, 1.177, 20.109], [0.457, 1.196, 22.377], [3.11, 8.153, 19.78], [5.714, 4.695, 22.385], [8.382, 7.656, 19.065], [3.124, 2.945, 23.481], [1.826, 4.701, 23.86], [10.433, 3.908, 15.629], [7.127, 6.44, 21.902], [5.654, 7.051, 18.079], [7.735, 9.712, 19.79], [4.597, 2.946, 22.091], [4.595, 9.948, 22.099], [9.848, 6.449, 22.094], [1.824, 1.196, 23.85], [9.522, 4.701, 23.91], [1.692, 9.738, 19.793], [0.477, 1.792, 17.668], [8.377, 6.446, 23.487], [5.712, 1.198, 22.388], [9.52, 1.192, 23.905], [8.375, 2.947, 23.492], [0.538, 8.028, 15.564], [1.871, 2.95, 21.897], [0.734, 2.866, 19.471], [1.815, 6.516, 19.677], [7.127, 2.946, 21.906], [6.398, 10.045, 18.444], [9.847, 2.95, 22.102], [0.71, 1.054, 20.296], [9.339, 0.798, 17.129], [9.841, 9.946, 22.089], [7.08, 8.196, 23.856], [8.782, 4.351, 16.929], [1.871, 9.943, 21.897], [1.876, 6.445, 21.897], [7.498, 2.967, 19.578], [6.867, 6.45, 19.549], [4.266, 1.2, 23.91], [4.718, 8.985, 18.726], [3.124, 6.445, 23.485], [0.885, 6.832, 17.973], [4.302, 3.828, 19.0], [9.819, 8.094, 17.53], [2.254, 10.1, 15.346], [0.899, 4.758, 20.249], [5.736, 2.446, 18.803], [0.462, 4.7, 22.383], [2.686, 6.504, 15.908], [1.828, 8.198, 23.854], [7.424, 4.888, 18.37], [0.571, 8.136, 20.299], [8.375, 9.945, 23.486], [7.078, 1.2, 23.865], [4.403, 6.12, 16.779], [6.006, 8.263, 20.299], [4.268, 4.692, 23.904], [0.461, 8.199, 22.379], [5.71, 8.197, 22.385], [9.788, 1.235, 15.137], [2.632, 2.81, 18.769], [5.791, 4.682, 20.282], [4.45, 0.941, 16.524], [3.412, 0.05, 19.047], [3.41, 5.649, 18.672], [1.263, 9.45, 17.77], [7.161, 4.67, 13.459], [7.929, 2.183, 17.365], [4.701, 4.133, 17.054], [3.194, 5.879, 13.023], [3.998, 8.522, 16.861], [6.277, 3.103, 12.489], [0.197, 9.877, 14.389], [9.396, 9.921, 18.66], [9.151, 9.51, 16.171], [4.492, 8.078, 14.057], [5.249, 5.679, 14.862], [2.161, 8.378, 16.424], [5.656, 1.266, 14.255], [0.683, 5.918, 15.216], [2.495, 0.963, 17.267], [5.972, 2.402, 16.382], [10.421, 2.675, 14.24], [4.374, 10.027, 14.891], [9.232, 6.249, 16.534]]}, "structure_after_r2SCAN": {"cell_angstrom": [10.5, 10.5, 29.0], "elements": "O Si Si O O Si Si O O Si O O O O O O Si Si O O O O O Si O O O O O Si O O Si Si Si O O O O O Si O Si O O Si O Si O O O O O O Si Si Si O Si O Si O O O O O Si Si Si O O O O O Hf O O O O O Hf O Hf O Hf O O O O Hf O O O O O Hf O Hf Hf O Hf O O Hf Hf O O O O Hf O O Hf O O Hf Hf O Hf Hf O Hf Hf O O O Hf O O O O Hf O Hf O O Hf Hf O O O O O O O Sm O O O O O Sm O O O O Ga O Sm Sm Sm Ga Sm O", "tags": "10001001011011011111001100001111101001110010110010011001110010110010011122221221212122121122222112222121121211221221121211111121211221122211111111111111111111111111", "positions_angstrom": [[0.535, 3.894, 10.526], [0.858, 0.258, 6.477], [0.683, 7.931, 6.129], [0.767, 7.976, 7.759], [7.739, 3.389, 15.371], [5.648, 7.048, 6.383], [1.409, 3.101, 6.542], [5.481, 5.992, 12.369], [6.904, 7.275, 5.331], [2.486, 1.389, 12.048], [10.39, 9.779, 12.163], [8.52, 2.298, 8.004], [3.871, 2.164, 12.342], [4.356, 8.222, 11.286], [2.857, 6.079, 7.848], [2.913, 10.276, 12.1], [4.468, 6.089, 13.708], [5.453, 1.804, 12.533], [9.323, 7.641, 11.041], [2.103, 8.925, 9.914], [10.346, 3.455, 6.284], [1.143, 9.414, 5.595], [1.472, 1.692, 13.231], [9.445, 9.283, 11.022], [4.306, 6.373, 5.727], [8.108, 4.556, 6.783], [7.948, 8.412, 7.416], [8.141, 2.042, 5.531], [7.999, 9.994, 11.166], [7.71, 2.63, 9.357], [8.646, 5.165, 11.451], [2.101, 6.265, 10.505], [5.307, 6.899, 11.027], [8.178, 8.204, 5.795], [6.656, 0.051, 10.502], [1.36, 10.481, 8.0], [1.685, 6.778, 5.601], [2.0, 1.748, 10.536], [6.207, 9.46, 9.383], [1.99, 7.916, 12.408], [8.206, 0.493, 6.085], [6.148, 6.028, 7.532], [9.652, 3.805, 11.393], [6.993, 0.261, 7.18], [0.525, 5.717, 12.757], [2.823, 8.831, 11.34], [1.627, 2.932, 8.129], [8.802, 3.104, 6.608], [10.003, 9.56, 9.527], [5.395, 8.51, 7.113], [6.852, 3.969, 9.034], [8.784, 2.752, 10.535], [4.626, 6.138, 9.795], [9.749, 0.4, 6.599], [2.838, 5.842, 6.254], [1.76, 3.129, 9.726], [8.34, 6.498, 10.52], [6.859, 7.132, 10.686], [6.639, 9.308, 7.848], [1.596, 1.596, 5.909], [1.853, 6.287, 12.128], [2.412, 4.269, 5.969], [5.614, 0.357, 11.696], [6.731, 1.429, 9.694], [9.667, 7.594, 5.605], [8.064, 9.692, 5.09], [3.145, 5.646, 9.406], [0.899, 9.18, 8.85], [7.376, 5.182, 8.1], [8.466, 6.024, 8.976], [9.581, 3.316, 12.945], [3.08, 4.069, 9.746], [4.937, 5.624, 21.987], [4.607, 7.374, 23.798], [3.458, 9.124, 23.372], [7.416, 3.874, 23.752], [9.662, 2.769, 18.9], [9.86, 7.377, 23.795], [7.459, 9.128, 21.792], [8.156, 0.381, 19.967], [0.795, 0.375, 22.266], [3.39, 7.355, 19.729], [6.052, 3.874, 22.274], [8.68, 6.87, 18.936], [3.462, 2.124, 23.37], [2.164, 3.88, 23.748], [10.667, 3.184, 15.62], [7.464, 5.618, 21.79], [5.967, 6.26, 17.989], [8.012, 8.912, 19.653], [4.935, 2.124, 21.979], [4.933, 9.127, 21.988], [10.186, 5.628, 21.982], [2.162, 0.375, 23.738], [9.859, 3.88, 23.799], [2.02, 8.939, 19.685], [0.729, 1.058, 17.546], [8.715, 5.625, 23.375], [6.05, 0.377, 22.277], [9.857, 0.37, 23.794], [8.713, 2.126, 23.38], [0.814, 7.307, 15.477], [2.209, 2.128, 21.786], [1.001, 2.07, 19.373], [2.045, 5.735, 19.561], [7.465, 2.125, 21.794], [6.676, 9.219, 18.311], [10.185, 2.129, 21.99], [1.026, 0.247, 20.171], [9.596, 0.08, 17.014], [10.179, 9.125, 21.977], [7.418, 7.374, 23.744], [9.045, 3.689, 16.844], [2.209, 9.122, 21.785], [2.214, 5.624, 21.786], [7.743, 2.195, 19.466], [7.181, 5.668, 19.455], [4.604, 0.379, 23.798], [5.006, 8.154, 18.661], [3.461, 5.624, 23.373], [1.082, 6.007, 17.87], [4.564, 3.096, 18.899], [10.106, 7.35, 17.4], [2.441, 9.459, 15.156], [1.21, 3.955, 20.143], [5.957, 1.697, 18.658], [0.8, 3.879, 22.271], [2.957, 5.795, 15.681], [2.166, 7.377, 23.742], [7.68, 4.12, 18.267], [0.85, 7.362, 20.179], [8.713, 9.124, 23.374], [7.415, 0.379, 23.753], [4.581, 5.441, 16.748], [6.324, 7.462, 20.201], [4.606, 3.87, 23.793], [0.799, 7.378, 22.267], [6.047, 7.376, 22.274], [9.901, 0.584, 14.966], [2.909, 2.059, 18.677], [6.096, 3.878, 20.172], [4.785, 0.071, 16.139], [3.749, -0.742, 18.948], [3.653, 4.911, 18.571], [1.561, 8.696, 17.65], [7.278, 4.422, 13.504], [8.238, 1.498, 17.269], [4.902, 3.43, 16.944], [3.059, 5.578, 13.002], [4.16, 7.607, 16.932], [6.384, 3.025, 12.148], [0.352, 9.154, 14.233], [9.652, 9.178, 18.508], [9.397, 8.796, 16.025], [4.514, 7.607, 14.137], [5.337, 5.134, 14.717], [2.474, 7.732, 16.198], [5.712, 1.311, 14.032], [0.94, 5.183, 14.965], [2.851, 0.228, 17.149], [6.236, 1.741, 16.256], [10.431, 2.102, 14.147], [4.443, 9.775, 14.165], [9.436, 5.579, 16.336]]}, "notes_on_the_results": {"known_limit": "Where our DFT code holds a lanthanide's 4f shell in the core, it uses pslibrary's PAW files with an added f projector. That projector was set by agreement with VASP, so a repeat in VASP isn't wholly independent. "}, "run_times": ["melt and quench of 2 cells with the learned potential PET-MAD, 64 runs (164 atoms): 3,313 to 5,301 s each on 4 vCPUs (AMD EPYC, Intel Xeon).", "r²SCAN relaxation in our DFT code, 128 runs (164 atoms): 157 to 1,051 s each on 16 vCPUs (AMD EPYC, Intel Xeon).", "HSE06 single point in our DFT code, 4 runs (164 atoms): 526 to 1,251 s each on 16 vCPUs (AMD EPYC, Intel Xeon)."]}